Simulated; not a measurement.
{"formula": "TiRh3", "space_group": "Pm-3m", "property": "sound speeds, the Debye temperature, and rough estimates of the thermal conductivity", "method": {"name": "Christoffel's equation for sound, starting from the crystal as relaxed in rVV10", "program": "VASP 6.6.1", "run_in": "rVV10", "by_quantity": ["Debye temperature, longitudinal speed of sound, transverse speed of sound: rVV10, from the elastic constants"], "in_general": "The elastic constants, from strained cells in the ground state's own method, give the speeds and the Debye temperature. Cahill's model gives the conductivity of a glass, and Slack's formula a rough one for the crystal, with no scattering calculated and the anharmonicity guessed from Poisson's ratio. In our test on 51 measured crystals, with r²SCAN's elastic constants, Slack's was typically off by a factor of 2.6, either way. The ground state's own program gives the stresses. Our own scripts fit the elastic constants to them, and apply the published formulas."}, "values": {"longitudinal_sound_speed_of_a_polycrystal_in_km/s": 6.17, "shear_sound_speed_of_a_polycrystal_in_km/s": 3.49, "Debye_mean_of_the_sound_speeds_in_km/s": 3.85, "highest_sound_speed_in_any_direction_in_km/s": 6.57, "lowest_sound_speed_in_any_direction_in_km/s": 2.85, "acoustic_impedance_of_a_polycrystal_in_MRayl": 62.6, "Debye_temperature_from_the_elastic_constants_in_K": 469, "least_lattice_thermal_conductivity_at_300_K_by_Cahill's_model_in_W/(m_K)": 1.05, "lattice_thermal_conductivity_at_300_K_by_Slack's_formula_in_W/(m_K)": null}, "structure": {"cell": {"a": 3.879}, "sites": [["Ti", "1a", 0, 0, 0], ["Rh", "3c", 0, 0.5, 0.5]], "relaxed_in": "rVV10", "starting_structure": "a measured one from the Crystallography Open Database"}, "notes_on_the_results": {"notes": ["Sound, from the elastic constants by VASP's rVV10: in a polycrystal 6.17 km/s lengthwise and 3.49 in shear, from a bulk modulus of 222 GPa, a shear modulus of 123 GPa and a density of 10.14 g/cm³. Its acoustic impedance is 62.6 MRayl.", "The three waves' speeds in km/s are 5.72, 3.99 and 3.99 along a. Over all directions they range from 2.85 to 6.57.", "Debye temperature: 469 K, from a mean speed of 3.85 km/s, which is over the single crystal's directions and weights the slowest waves most.", "Cahill's model gives 1.05 W/(m K) at 300 K for the conductivity that its lattice would have as a glass, which is roughly the least that it could have.", "In rVV10 it is a metal, whose electrons carry and scatter heat, so Slack's estimate is left out."]}, "run_times": {"this_calculation": ["The learned potential PET-OMat, finite-difference Hessian to precondition DFT's relaxation, 2 runs (4 atoms): 1 s each on 4 vCPUs (Intel Xeon).", "VASP, rVV10 relaxation in a fixed cell for the elastic constants, 2 runs (4 atoms, 19×19×19 k-mesh, 1 step): 5.8 to 6.7 min each on 16 vCPUs (AMD EPYC).", "Together these used 3.3 vCPU-hours."]}}